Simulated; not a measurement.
{"formula": "ZnGaAsS", "space_group": "R3m", "property": "phonon spectrum", "method": {"name": "harmonic phonons by finite displacements in r²SCAN", "program": "The DFT code for the forces and phonopy 4.13 for the interpolation, with our own scripts for the force constants and sums", "known_error": "In our tests of r²SCAN on insulators without moments, the highest optical frequency at Γ, without any longitudinal shift, was typically 1.3% from the measured one (91 crystals) and the entropy at 298 K 1.2% (62), with nine in ten within about 6 and 4%, but one soft polar mode was 30% too low."}, "notes": ["The force constants are from frozen waves at 8 distinct wavevectors, on a superlattice that is at least 15 Å across.", "The LO–TO splitting is from Born charges and ε∞ found by perturbation theory with r²SCAN.", "The optical frequencies at Γ are without the shift of the longitudinal modes.", "The sums over the modes are given whether or not the crystal survives to each temperature, and leave out anharmonicity and thermal expansion.", "An instability between the calculated wavevectors could be missed, as could a weak one to a uniform strain.", "The Debye temperature is that of a Debye spectrum with the same mean frequency, and can lie far from the usual one, which rests on the sound waves.", "The dispersion's lines are in the reciprocal axes of the conventional cell, and run from Γ up to the wave that doubles the primitive cell. A point with * is interpolated, which is least sure for the lowest branches, and can make a real mode imaginary. At ζ = 0 the longitudinal modes have their shift for that direction.", "Wavevectors q are in the reciprocal axes of the conventional cell.", "The remaining notes are on the crystal's structure and ground state.", "The gap in r²SCAN is typically 20 to 30% too narrow, by our tests."], "structure": {"cell": {"a": 3.922, "c": 19.163}, "sites": [["Zn", "3a", 0, 0, 0], ["Ga", "3a", 0, 0, 0.4974], ["As", "3a", 0, 0, 0.8732], ["S", "3a", 0, 0, 0.3748]], "relaxed_in": "r²SCAN", "starting_structure": "a calculated one, made by putting other elements into a structure from the Materials Project or the Crystallography Open Database and relaxing it with the learned potential PET-OMat"}, "values": {"has_imaginary_modes": false, "highest_frequency_cm-1": 350, "optical_frequencies_at_gamma_cm-1": [68, 68, 202, 241, 241, 246, 282, 282, 308], "highest_longitudinal_frequency_at_gamma_cm-1": 350, "frequencies_at_zone_boundary_cm-1": {"q = (0, 0, 3/2)": [50, 50, 61, 61, 123, 150, 241, 241, 266, 282, 282, 350], "q = (0, 1/2, 1)": [65, 69, 86, 88, 187, 223, 248, 256, 261, 276, 286, 306], "q = (1/2, 0, 1/2)": [77, 87, 102, 112, 165, 198, 245, 254, 259, 277, 297, 321]}, "dispersion_cm-1": {"(ζ, 0, 0)": {"ζ = 0": [0, 0, 0, 68, 68, 202, 241, 246, 257, 282, 308, 308], "ζ = 3/8*": [70, 82, 88, 111, 157, 203, 236, 253, 268, 276, 297, 316], "ζ = 3/4": [72, 74, 79, 107, 133, 171, 242, 248, 276, 276, 288, 326], "ζ = 9/8*": [43, 67, 72, 82, 103, 167, 243, 244, 269, 280, 285, 337], "ζ = 3/2": [65, 69, 86, 88, 187, 223, 248, 256, 261, 276, 286, 306]}, "(ζ, ζ, 0)": {"ζ = 0": [0, 0, 0, 68, 68, 202, 241, 246, 257, 282, 308, 308], "ζ = 1/6*": [58, 85, 93, 111, 127, 192, 234, 254, 270, 279, 296, 314], "ζ = 1/4": [77, 99, 107, 117, 158, 198, 230, 256, 265, 281, 295, 316], "ζ = 1/3*": [85, 94, 110, 113, 170, 204, 231, 247, 271, 283, 292, 313], "ζ = 1/2": [65, 69, 86, 88, 187, 223, 248, 256, 261, 276, 286, 306]}, "(0, 0, ζ)": {"ζ = 0": [0, 0, 0, 68, 68, 205, 241, 241, 255, 282, 282, 350], "ζ = 3/8*": [15, 15, 38, 68, 68, 199, 241, 241, 257, 282, 282, 350], "ζ = 3/4*": [30, 30, 67, 67, 74, 183, 241, 241, 262, 282, 282, 350], "ζ = 9/8*": [43, 43, 64, 64, 105, 164, 241, 241, 265, 282, 282, 350], "ζ = 3/2": [50, 50, 61, 61, 123, 150, 241, 241, 266, 282, 282, 350]}}, "density_of_states": {"bin_width_cm-1": 20, "percent_of_modes": [0, 1, 2, 9, 15, 8, 1, 2, 5, 4, 3, 5, 12, 14, 11, 6, 2, 0]}, "mean_frequency_cm-1": 194, "mean_frequency_by_element_cm-1": {"Zn": 140, "Ga": 184, "As": 194, "S": 258}, "debye_temperature_of_the_mean_frequency_K": 373, "widest_gap_cm-1": 7, "branch_groups": [{"branches": 6, "range_cm-1": [0, 223], "kinetic_energy_percent": {"Zn": 42, "Ga": 29, "As": 22}}, {"branches": 6, "range_cm-1": [230, 350], "kinetic_energy_percent": {"S": 43, "As": 28, "Ga": 21}}], "zero_point_energy_meV_per_atom": 36.1, "vibrational_free_energy_meV_per_atom": {"50 K": 36, "100 K": 32, "200 K": 15, "298 K": -12, "600 K": -138, "1000 K": -364}, "vibrational_entropy_J_per_K_mol_atoms": {"50 K": 3.2, "100 K": 10.0, "200 K": 22.3, "298 K": 31.0, "600 K": 47.7, "1000 K": 60.3}, "isochoric_heat_capacity_J_per_K_mol_atoms": {"50 K": 6.3, "100 K": 13.8, "200 K": 20.8, "298 K": 22.9, "600 K": 24.4, "1000 K": 24.7}, "isochoric_specific_heat_at_298_K_J_per_g_K": 0.378, "mean_on_site_force_constant_N_per_m": {"Zn": 92, "Ga": 172, "As": 198, "S": 135}, "rms_displacement_along_one_axis_at_298_K_Å": {"Zn": 0.105, "Ga": 0.091, "As": 0.086, "S": 0.089}, "rms_displacement_along_one_axis_at_0_K_Å": {"Zn": 0.048, "Ga": 0.042, "As": 0.04, "S": 0.05}, "rms_displacement_by_axis_at_298_K_Å": {"Zn": {"c": 0.098, "perpendicular to c": 0.109}, "Ga": {"c": 0.094, "perpendicular to c": 0.09}, "As": {"c": 0.086, "perpendicular to c": 0.085}, "S": {"c": 0.085, "perpendicular to c": 0.091}}}, "ground_state": {"method": "r²SCAN", "program": "dft", "energy_above_hull_meV_per_atom": 40, "magnetic_order": "none"}, "notes_on_the_results": {"notes": ["The zone's boundary is listed only where a wave doubles the cell. The softest mode there has 49% of its kinetic energy on Ga and 48% on As, and moves the atoms mostly perpendicular to c."]}, "run_times": {"this_property": ["r²SCAN single point, 29 runs: from 9 s (4 atoms, 256 k-points) to 35 s (8 atoms, 128 k-points) on 4 vCPUs (AMD EPYC), summing to 11 min.", "r²SCAN single point, 28 runs (16 atoms, 64 k-points): 12 to 23 s each on 16 vCPUs, summing to 7.3 min.", "r²SCAN DFPT permittivity and Born charges with their ground state (4 atoms, 256 k-points, 864-point k-mesh for the density and further k-points of its own for the field's response): 74 s on 4 vCPUs (Intel Xeon 6975P-C).", "phonopy, phonon spectrum and thermal properties from given force constants (4 atoms): 2 s on 4 vCPUs (AMD EPYC).", "phonopy, phonon density of states from given force constants (4 atoms): 2 s on 4 vCPUs (AMD EPYC).", "phonopy, phonon dispersion from given force constants (4 atoms): 2 s on 4 vCPUs (AMD EPYC).", "Together these used 2.8 vCPU-hours."]}}